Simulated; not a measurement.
{"formula": "CaSn2S3", "space_group": "I4/mmm", "property": "refractive index and optical absorption", "method": {"name": "r²SCAN by independent particles, moved to HSE06's gap, without excitons, local fields, phonons or spin–orbit coupling", "program": "dft", "known_error": "In our tests on 54 crystals with direct gaps over 1.2 eV, it missed the refractive index measured below the gap by 3% on average, while Abbe numbers were about a quarter too high, and absorption near the edge was often only half the measured."}, "notes": ["Coordinates of k are in the reciprocal axes of the conventional cell."], "caution": "Some of these results are doubtful; see the notes after them.", "values": {"refractive_index_at_long_wavelengths": 4.08, "electronic_permittivity": 16.7, "refractive_index_at_589_nm": 4.45, "refractive_index_at_589_nm_by_polarisation": {"across c": 4.64, "along c": 4.14}, "birefringence_at_long_wavelengths": 0.997, "birefringence_at_589_nm": 0.5, "abbe_number": null, "onset_of_direct_absorption_at_1_per_μm_eV": 0.57, "onset_above_band_gap_eV": 0.03, "onset_of_direct_absorption_at_10_per_μm_eV": 1.36, "direct_absorption_at_589_nm_per_μm": 40, "efficiency_of_an_ideal_solar_cell_0.5_μm_thick_by_direct_absorption_percent": 16.2}, "structure": {"cell": {"a": 4.086, "c": 17.423}, "sites": [["Ca", "2a", 0, 0, 0], ["Sn", "4e", 0, 0, 0.3358], ["S", "2b", 0, 0, 0.5], ["S", "4e", 0, 0, 0.1625]], "relaxed_in": "r²SCAN", "starting_structure": "a calculated one from the Alexandria database"}, "ground_state": {"method": "r²SCAN", "program": "dft", "energy_above_hull_meV_per_atom": 75, "magnetic_order": "none"}, "notes_on_the_results": {"notes": ["Every transition is moved up by 0.18 eV, which makes the least direct gap 0.57 eV, as in HSE06. The band gap in HSE06 is 0.54 eV, and without phonons nothing is absorbed between the two.", "The transition across r²SCAN's least direct gap, at a point near k = (0.51, 0, 0), is allowed: its Kane energy 2|p|²/m is 2.30 eV, as a mean over polarisations (3.4 across c and 0.00 along c).", "Some polarisation reaches 1 per μm at 0.57 eV, and at 0.94 eV all of them do, a spread of 0.37 eV. By axis, it is first reached at 0.57 eV across c and 0.94 eV along c.", "Up to 8 eV, the mean ε₂, smoothed by 0.1 eV, has peaks of 18 at 2.5 eV, 13 at 4.1 eV and 6.9 at 6.3 eV.", "Light of 589 nm lies above the direct gap, so the index there is the real part of a complex one, which we haven't tested and which can change fast with the wavelength. The mean index doesn't rise from 656 nm to 486, where it is 4.47 and 3.71, so it has no Abbe number.", "Sunlight (AM1.5G) offers 65.3 mA/cm² above the band gap of 0.54 eV, of which a film 500 nm thick on a mirror, with no reflection at its front, absorbs 63.4. With only the radiative loss of a perfect absorber with that gap, a film's efficiency would be 16.2%.", "Spin–orbit coupling, which is left out, narrows the least direct gap by 0.06 eV, and may move the onsets by as much.", "The onsets share the error of HSE06's gap. In our tests on 27 semiconductors to which it gave under 1 eV, HSE06 missed the measured gap by 0.2 eV on average.", "The remaining notes are on the crystal's structure and ground state.", "In r²SCAN, a gap as narrow as this crystal's is often half the real one, or less."]}, "run_times": {"this_property": ["HSE06 single point with band energies (6 atoms, 147 k-points, bands at 5 k-points): 16 s on 16 vCPUs (AMD EPYC).", "r²SCAN single point with independent-particle optics (6 atoms, 243 k-points, 61 bands, k·p interpolation between the k-points): 14 s on 4 vCPUs (AMD EPYC).", "r²SCAN single point with independent-particle optics (6 atoms, 243 k-points, 1 k-point for the optics, 14 empty bands): 5 s on 4 vCPUs (AMD EPYC).", "Together these used 5.5 vCPU-minutes."]}}